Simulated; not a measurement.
{"material": "ScPd₂Ga on InAlAs₂(110)", "family": "metallic compounds on III–V and II–VI semiconductors", "design": {"semiconductor": "InAlAs2", "face": "(110)", "contact": "ScPd2Ga"}, "name": "ScPd₂Ga on InAlAs₂(110)", "semiconductor": "InAlAs2", "semiconductor_face": "(110)", "contact": "ScPd2Ga", "contact_structure": "relaxed from COD 1523491", "contact_space_group": "Fm-3m", "spin": "none, so any magnetic order is left out", "terminating_element": null, "segregated_element": null, "method": "Periodic cells of alternating semiconductor and contact, each with two interfaces and its own orientation of the contact, which takes the strain. The learned potential PET-MAD chose each cell's endings and arrangement. Our DFT code then relaxed all but the semiconductor's middle in r²SCAN (PAW, 480 eV). A barrier joins r²SCAN's Fermi level to the bulk's HSE06 band edges through the electrostatic potential in that middle, with spin–orbit coupling in the valence edge. It and the interface energy are means of the cell's two interfaces. The interface energy is against the bulk semiconductor and the strained contact, whose strain energy is the learned potential's, at the chemical potentials given, which are in the middle of any range that is left free, and against the pure element for any added atoms. That with no reservoir has each cell at the potentials that favour it least, of those that the two crystals allow with the difference between the two mixed elements held as given. A relaxation has settled once its forces are under 0.12 eV/Å and the next step promises under 0.03 eV, or once they are under 0.35 eV/Å and two steps have gained under 0.03 eV.", "check_against_measurements": {"summary": "This method failed its comparison with measurements on such contacts. Against 47 published barriers of cleanly laid contacts on III–V crystals, nearly all pure metals and two on an antimony-covered face, it was 0.30 eV off (root mean square), and 0.19 eV too low on average. The difference between two contacts on one crystal was 0.22 eV off, which is worse than the 0.17 eV of predicting none, though the difference between two semiconductors under one metal did beat that. These compounds, the ordered alloys and interface energies are unchecked. So these values are this method's, and aren't known to be a real contact's.", "properties": {}}, "notes": ["with one cell, the barrier is that of the arrangement found, and another search could give a different one", "arsenic's chemical potential is against its layers as r²SCAN relaxed them, which lie much further apart than in grey arsenic", "every interface is clean and at 0 K; the search lets the outer 3 to 4 Å of each crystal mix, which for a reactive metal can take up most or all of the contact, as that may be only 11 Å thick", "the search is short and can miss the lowest arrangement, and the barriers have no image lowering or band bending", "the k-mesh is shifted to leave out the zone's centre, so states at a band's very edge aren't sampled; a negative barrier means that the Fermi level lies in the band, and its size is rough", "VASP supplied the band edges' small steps from the k-mesh to the true extrema, and the spin–orbit shift", "the two mixed elements' chemical potentials differ as the energies of formation of InAs and AlAs do, or as nearly as the contact allows", "InAlAs₂ is an ordered crystal, which stands for the alloy with equal parts"], "caution": "Some of these results are doubtful; see the notes after them.", "electron_barrier_eV": 0.25, "hole_barrier_eV": 1.11, "hse06_band_gap_eV": 1.36, "interface_energy_J_per_m2": 0.61, "interface_energy_with_no_reservoir_J_per_m2": 1.34, "values_are": "means over the cells", "cells_without_a_result": 0, "barrier_standard_error_eV": 0.22, "barrier_standard_error_is": "from the difference between a cell's two interfaces", "chemical_potentials_against_the_elements_eV": {"In": -0.37, "Al": -0.85, "As": -0.37, "Sc": -1.2, "Pd": -0.6, "Ga": -1.2}, "cells": [{"contact_face": "(100)", "contact_strains_percent": [-1.6, -6.9], "area_angstrom2": 73.6, "formula": "Al16As36Ga13In18Pd32Sc17", "electron_barrier_eV": 0.25, "hole_barrier_eV": 1.11, "interface_energy_J_per_m2": 0.61, "rough_electron_barriers_at_the_semiconductors_upper_and_lower_faces_from_the_field_in_its_middle_eV": [0.03, 0.47], "k_mesh": [4, 2, 1], "largest_force_eV_per_angstrom": 0.049, "relaxation_settled": true, "thickest_mixed_layer_angstrom": 0.6, "contact_atoms": 62, "contact_atoms_over_3.6_angstrom_from_the_semiconductors": 34, "structure_from_the_learned_potential": {"lattice_angstrom": [[0.0, 5.901, 0.0], [-12.467, 0.0, 0.0], [-5.397, 2.094, 37.49]], "species": ["Pd", "Pd", "Pd", "Pd", "Pd", "Pd", "Pd", "Pd", "As", "Ga", "Al", "As", "Sc", "Sc", "Sc", "Sc", "As", "As", "As", "In", "As", "In", "In", "Al", "Al", "Al", "As", "As", "As", "As", "As", "As", "In", "In", "In", "Al", "As", "Al", "As", "Al", "As", "As", "As", "As", "In", "In", "In", "Al", "As", "Al", "As", "Al", "As", "As", "As", "As", "In", "In", "In", "Al", "As", "Al", "As", "Al", "As", "As", "As", "As", "In", "In", "In", "Al", "Al", "As", "Al", "As", "As", "As", "As", "Sc", "In", "As", "In", "In", "Pd", "Pd", "Pd", "Pd", "Pd", "Pd", "Pd", "Pd", "Ga", "Ga", "Sc", "Ga", "Sc", "Sc", "Sc", "Ga", "Pd", "Pd", "Pd", "Pd", "Pd", "Pd", "Pd", "Pd", "Sc", "Sc", "Sc", "Sc", "Ga", "Ga", "Ga", "Ga", "Pd", "Pd", "Pd", "Pd", "Pd", "Pd", "Pd", "Pd", "Sc", "Sc", "Sc", "Sc", "Ga", "Ga", "Ga", "Ga"], "cartesian_positions_angstrom": [[-0.484, 4.34, -13.846], [-3.348, 4.342, -13.762], [-0.473, 1.308, -13.776], [-6.307, 4.315, -13.682], [-3.379, 1.251, -13.678], [-6.416, 1.357, -13.665], [-9.931, 1.437, -13.512], [-9.999, 4.29, -13.554], [-8.048, 2.869, -12.382], [-11.513, 5.777, -12.177], [-4.95, 5.814, -12.176], [-1.998, 2.672, -12.046], [-8.145, 5.577, -11.85], [-4.761, 2.903, -11.88], [-11.803, 2.918, -11.783], [-1.956, 5.599, -11.579], [-9.964, 1.289, -10.84], [-4.088, 4.851, -9.742], [-12.492, 4.628, -9.503], [-6.342, 2.537, -9.522], [-8.011, 4.633, -9.256], [-2.17, 2.996, -9.321], [-10.186, 3.271, -9.013], [-4.208, 5.837, -7.353], [-12.457, 5.887, -7.309], [-8.251, 5.905, -7.212], [-2.111, 1.302, -7.315], [-10.378, 1.336, -7.252], [-6.202, 1.33, -7.205], [-8.311, 4.554, -5.194], [-4.156, 4.554, -5.194], [0.0, 4.554, -5.194], [-10.389, 2.951, -5.194], [-6.233, 2.951, -5.194], [-2.078, 2.951, -5.194], [-8.311, 0.0, -3.117], [-10.389, 1.348, -3.117], [-4.156, 0.0, -3.117], [-6.233, 1.348, -3.117], [0.0, 0.0, -3.117], [-2.078, 1.348, -3.117], [-8.311, 4.554, -1.039], [-4.156, 4.554, -1.039], [0.0, 4.554, -1.039], [-10.389, 2.951, -1.039], [-6.233, 2.951, -1.039], [-2.078, 2.951, -1.039], [-8.311, 0.0, 1.039], [-10.389, 1.348, 1.039], [-4.156, 0.0, 1.039], [-6.233, 1.348, 1.039], [0.0, 0.0, 1.039], [-2.078, 1.348, 1.039], [-8.311, 4.554, 3.117], [-4.156, 4.554, 3.117], [0.0, 4.554, 3.117], [-10.389, 2.951, 3.117], [-6.233, 2.951, 3.117], [-2.078, 2.951, 3.117], [-8.311, 0.0, 5.194], [-10.389, 1.348, 5.194], [-4.156, 0.0, 5.194], [-6.233, 1.348, 5.194], [0.0, 0.0, 5.194], [-2.078, 1.348, 5.194], [-0.047, 4.546, 7.254], [-8.268, 4.547, 7.253], [-4.158, 4.49, 7.299], [-10.392, 3.051, 7.179], [-2.073, 2.893, 7.307], [-6.244, 2.896, 7.302], [-8.391, 5.903, 9.28], [-12.39, 5.901, 9.281], [-10.392, 1.457, 9.227], [-4.163, 5.654, 9.451], [-2.12, 1.292, 9.452], [-6.203, 1.302, 9.451], [-11.638, 4.892, 11.456], [-9.11, 4.902, 11.474], [-4.182, 1.968, 11.5], [-10.368, 2.068, 11.791], [-4.208, 4.891, 11.864], [-1.161, 1.931, 11.912], [-7.172, 1.952, 11.909], [-11.968, 0.472, 13.447], [-8.766, 0.468, 13.484], [-12.075, 3.453, 13.459], [-8.683, 3.467, 13.501], [-2.741, 3.44, 13.512], [-5.652, 3.451, 13.565], [-2.771, 0.464, 13.541], [-5.649, 0.456, 13.591], [-1.099, 1.963, 15.123], [-7.268, 1.965, 15.259], [-10.388, 1.982, 15.138], [-10.408, 4.912, 15.135], [-1.08, 4.926, 15.15], [-7.287, 4.92, 15.305], [-4.183, 1.966, 15.299], [-4.171, 4.902, 15.382], [-8.959, 0.484, 16.896], [-5.742, 3.441, 17.02], [-2.504, 0.501, 16.918], [-11.978, 3.442, 16.807], [-11.977, 0.503, 16.797], [-8.963, 3.461, 16.924], [-5.738, 0.49, 17.013], [-2.5, 3.432, 16.927], [-0.978, 1.959, 18.68], [-10.57, 4.926, 18.643], [-7.365, 1.959, 18.619], [-4.067, 4.924, 18.632], [-10.497, 1.964, 18.629], [-7.35, 4.914, 18.62], [-4.082, 1.964, 18.63], [-1.036, 4.92, 18.68], [-8.955, 3.455, 20.249], [-5.68, 0.489, 20.242], [-2.562, 3.435, 20.386], [-12.047, 0.482, 20.541], [-12.056, 3.455, 20.535], [-8.942, 0.467, 20.278], [-5.674, 3.441, 20.231], [-2.571, 0.502, 20.433], [-1.157, 4.916, 22.228], [-10.33, 1.98, 22.043], [-7.313, 4.894, 21.911], [-4.206, 1.991, 22.053], [-10.363, 4.903, 22.081], [-7.305, 1.964, 21.844], [-4.241, 4.91, 22.039], [-1.111, 1.96, 22.3]]}, "structure_relaxed_in_r2scan": {"lattice_angstrom": [[0.0, 5.901, 0.0], [-12.467, 0.0, 0.0], [-5.437, 2.067, 37.564]], "species": ["Pd", "Pd", "Pd", "Pd", "Pd", "Pd", "Pd", "Pd", "As", "Ga", "Al", "As", "Sc", "Sc", "Sc", "Sc", "As", "As", "As", "In", "As", "In", "In", "Al", "Al", "Al", "As", "As", "As", "As", "As", "As", "In", "In", "In", "Al", "As", "Al", "As", "Al", "As", "As", "As", "As", "In", "In", "In", "Al", "As", "Al", "As", "Al", "As", "As", "As", "As", "In", "In", "In", "Al", "As", "Al", "As", "Al", "As", "As", "As", "As", "In", "In", "In", "Al", "Al", "As", "Al", "As", "As", "As", "As", "Sc", "In", "As", "In", "In", "Pd", "Pd", "Pd", "Pd", "Pd", "Pd", "Pd", "Pd", "Ga", "Ga", "Sc", "Ga", "Sc", "Sc", "Sc", "Ga", "Pd", "Pd", "Pd", "Pd", "Pd", "Pd", "Pd", "Pd", "Sc", "Sc", "Sc", "Sc", "Ga", "Ga", "Ga", "Ga", "Pd", "Pd", "Pd", "Pd", "Pd", "Pd", "Pd", "Pd", "Sc", "Sc", "Sc", "Sc", "Ga", "Ga", "Ga", "Ga"], "cartesian_positions_angstrom": [[-0.459, 4.393, -14.006], [-3.308, 4.361, -13.812], [-0.421, 1.405, -13.986], [-6.252, 4.295, -13.638], [-3.338, 1.316, -13.768], [-6.378, 1.34, -13.631], [-9.83, 1.465, -13.609], [-9.884, 4.316, -13.667], [-7.988, 2.861, -12.29], [-11.494, 5.832, -12.391], [-4.851, 5.807, -12.204], [-1.942, 2.575, -11.976], [-8.103, 5.618, -11.833], [-4.664, 2.881, -11.782], [-11.772, 2.975, -11.876], [-1.852, 5.565, -11.642], [-10.054, 1.24, -10.901], [-4.086, 4.909, -9.787], [-12.557, 4.585, -9.462], [-6.326, 2.628, -9.484], [-8.081, 4.63, -9.24], [-2.204, 2.988, -9.271], [-10.248, 3.23, -9.065], [-4.213, 5.847, -7.376], [-12.485, 5.876, -7.321], [-8.296, 5.924, -7.221], [-2.132, 1.29, -7.276], [-10.414, 1.349, -7.245], [-6.23, 1.326, -7.206], [-8.311, 4.554, -5.194], [-4.156, 4.554, -5.194], [0.0, 4.554, -5.194], [-10.389, 2.951, -5.194], [-6.233, 2.951, -5.194], [-2.078, 2.951, -5.194], [-8.311, 0.0, -3.117], [-10.389, 1.348, -3.117], [-4.156, 0.0, -3.117], [-6.233, 1.348, -3.117], [0.0, 0.0, -3.117], [-2.078, 1.348, -3.117], [-8.311, 4.554, -1.039], [-4.156, 4.554, -1.039], [0.0, 4.554, -1.039], [-10.389, 2.951, -1.039], [-6.233, 2.951, -1.039], [-2.078, 2.951, -1.039], [-8.311, 0.0, 1.039], [-10.389, 1.348, 1.039], [-4.156, 0.0, 1.039], [-6.233, 1.348, 1.039], [0.0, 0.0, 1.039], [-2.078, 1.348, 1.039], [-8.311, 4.554, 3.117], [-4.156, 4.554, 3.117], [0.0, 4.554, 3.117], [-10.389, 2.951, 3.117], [-6.233, 2.951, 3.117], [-2.078, 2.951, 3.117], [-8.311, 0.0, 5.194], [-10.389, 1.348, 5.194], [-4.156, 0.0, 5.194], [-6.233, 1.348, 5.194], [0.0, 0.0, 5.194], [-2.078, 1.348, 5.194], [-0.048, 4.547, 7.234], [-8.266, 4.546, 7.231], [-4.152, 4.508, 7.289], [-10.39, 3.051, 7.194], [-2.075, 2.897, 7.321], [-6.233, 2.905, 7.311], [-8.4, 5.894, 9.266], [-12.377, 5.89, 9.274], [-10.39, 1.433, 9.205], [-4.152, 5.71, 9.42], [-2.082, 1.298, 9.45], [-6.227, 1.301, 9.43], [-11.613, 4.88, 11.424], [-9.135, 4.894, 11.43], [-4.177, 2.01, 11.509], [-10.364, 2.021, 11.8], [-4.196, 4.876, 11.799], [-1.153, 1.958, 11.937], [-7.188, 1.978, 11.894], [-12.019, 0.438, 13.476], [-8.692, 0.438, 13.493], [-12.05, 3.454, 13.491], [-8.675, 3.478, 13.51], [-2.776, 3.43, 13.523], [-5.646, 3.457, 13.535], [-2.798, 0.436, 13.518], [-5.638, 0.426, 13.52], [-1.112, 1.942, 15.094], [-7.265, 1.949, 15.222], [-10.353, 1.961, 15.121], [-10.38, 4.908, 15.11], [-1.104, 4.901, 15.121], [-7.262, 4.91, 15.297], [-4.236, 1.94, 15.276], [-4.214, 4.887, 15.391], [-8.904, 0.473, 16.947], [-5.762, 3.437, 17.077], [-2.535, 0.482, 16.874], [-11.985, 3.408, 16.763], [-11.982, 0.486, 16.749], [-8.905, 3.438, 16.946], [-5.757, 0.484, 17.075], [-2.539, 3.414, 16.899], [-1.005, 1.934, 18.65], [-10.582, 4.903, 18.579], [-7.361, 1.955, 18.73], [-4.047, 4.924, 18.678], [-10.514, 1.951, 18.561], [-7.349, 4.911, 18.688], [-4.068, 1.966, 18.653], [-1.046, 4.9, 18.631], [-9.082, 3.445, 20.283], [-5.61, 0.505, 20.31], [-2.483, 3.434, 20.392], [-12.034, 0.468, 20.5], [-12.038, 3.417, 20.514], [-9.086, 0.476, 20.295], [-5.629, 3.454, 20.323], [-2.49, 0.495, 20.497], [-1.07, 4.889, 22.274], [-10.39, 1.946, 22.134], [-7.366, 4.926, 21.85], [-4.14, 2.002, 22.079], [-10.408, 4.882, 22.178], [-7.354, 1.975, 21.886], [-4.191, 4.925, 22.104], [-1.057, 1.948, 22.385]]}}], "notes_on_the_results": {"notes": ["at electron barriers under 0.08 eV the Fermi level is inside r²SCAN's own conduction band, whose electrons may hold the barrier up", "the search could add or remove atoms at the chemical potentials given, as if from a reservoir, and the interface energy includes what that gained; had the two crystals been their only source, with pure elements left over or the alloy's proportions shifted, the same cells would give 1.34 J/m², or less if those elements reacted in turn"]}, "run_times": ["structure search with the learned potential PET-MAD (132 atoms): 785 s on 16 vCPUs (AMD EPYC).", "r²SCAN relaxation in our DFT code (132 atoms): 192 s on 16 vCPUs (Intel Xeon).", "r²SCAN single point in our DFT code (132 atoms): 539 s on 16 vCPUs (Intel Xeon)."]}